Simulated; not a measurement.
{"formula": "Ca4Pd3Si", "space_group": "Pmm2", "property": "optical response and colour of a metal", "method": {"name": "r²SCAN", "program": "dft", "known_error": "In our tests on 21 metals, its reflectance near 633 nm missed the measured one by 4 percentage points in the median, but by 19 to 28 in copper, TiN and AuAl₂, and in an earlier test by 38 in VN."}, "notes": ["The spectrum is that of independent particles, without local fields or spin–orbit coupling. The free electrons' damping isn't calculated, but taken as 0.1 eV. The transitions between bands are smeared by 0.1 eV, and their lifetimes, which would smooth peaks and dips, are left out.", "A reflectance is a flat surface's at normal incidence, and the colour is that of its mirror reflection in daylight. They and ε are means over polarisations. The film is free-standing and has that mean ε, and the sunlight is AM1.5G. The sphere is far smaller than the wavelength, and a value for a range is a mean over photon energy.", "The lowest plasmon is taken as the first energy at which ε₁ rises through zero with an ε₂ under 2, or under 5 if that zero is sharp. The strongest peak of energy loss can lie far higher."], "structure": {"cell": {"a": 4.187, "b": 4.264, "c": 10.823}, "sites": [["Ca", "1a", 0, 0, 0], ["Ca", "1b", 0, 0.5, 0.2937], ["Ca", "1c", 0.5, 0, 0.5111], ["Ca", "1d", 0.5, 0.5, 0.7845], ["Pd", "1a", 0, 0, 0.724], ["Pd", "1b", 0, 0.5, 0.5679], ["Pd", "1c", 0.5, 0, 0.1954], ["Si", "1d", 0.5, 0.5, 0.0934]], "relaxed_in": "r²SCAN", "starting_structure": "a guess, made by putting other elements into a known structure and scaling its cell"}, "values": {"unscreened_plasma_energy_of_free_electrons_eV": 3.34, "least_unscreened_plasma_energy_over_polarisations_eV": 1.52, "polarisation_of_plasmon_and_onset": "along b", "lowest_plasmon_eV": 7.91, "interband_onset_eV": null, "reflectance_percent": {"450 nm": 47, "550 nm": 53, "633 nm": 53, "650 nm": 52}, "permittivity_at_633_nm": {"ε1": -3.0, "ε2": 13}, "interband_ε2": {"0.5 eV": 44, "0.75 eV": 38, "1 eV": 25, "1.25 eV": 21, "1.5 eV": 18, "2 eV": 12, "3 eV": 7.3, "5 eV": 4.3}, "plasmonic_quality_−ε1/ε2_at_633_nm": 0.24, "colour_CIELAB": {"L*": 78, "a*": -3, "b*": 6, "C*": 6}, "sunlight_absorbed_by_an_opaque_piece_percent": 44, "daylight_through_a_10_nm_film_percent": 38, "width_of_hyperbolic_range_eV": 0.11, "absorption_of_a_small_sphere_in_water_um2_per_um3": {"400 to 700 nm": 27, "700 to 1350 nm": 7.4}, "mean_interband_ε2_from_800_to_2500_nm": 29}, "ground_state": {"method": "r²SCAN", "program": "dft", "energy_above_hull_meV_per_atom": 80, "magnetic_order": "none"}, "notes_on_the_results": {"notes": ["The free electrons' plasma energy is 3.34 eV (3.6 along a, 4.3 along b and 1.5 along c). The plasmon is given for light polarised along b, where the crystal conducts best. With the transitions between bands, the lowest plasmon lies at 7.91 eV, where that polarisation's ε₁ rises through zero and ε₂, with the free electrons' part, is 1.8. By axis, the lowest plasmons are: none under 8 eV (a zero at 1.77 eV is too damped) along a, 7.91 eV along b and none under 8 eV (a zero at 0.18 eV is too damped) along c.", "For light polarised along b, the ε₂ of the transitions between bands is already over 1 at 0.3 eV, the lowest energy that is looked at, so no onset is given. A clear window, in which it stays under 1 just above the plasmon, is looked for only where the plasmon lies under 5 eV.", "At 633 nm, by axis, ε is 2.2 + 9.5i along a, −11 + 11i along b and 0.18 + 17i along c. Depending on the polarisation, it reflects 37% along a, 70% along b and 51% along c, a contrast of 32 points by the unrounded values.", "The absorption of a small sphere of it in water has no strong, clear peak between 0.5 and 5 eV, but rises to 87 μm² per μm³ by 5 eV. The sphere's plasmon needs ε₁ near −3.5 and a small ε₂.", "From 0.32 eV to 0.43 eV the crystal is hyperbolic: ε₁ is negative for one polarisation and positive for another, and in both larger in size than ε₂. The loss matters least at 0.36 eV, where ε is −78 + 48i along a, −94 + 107i along b and 36 + 32i along c. Its lower end is set by the positive ε₁, and just beyond it ε is 30 + 30i along c. Its upper end is set by the positive ε₁, and just beyond it ε is 39 + 39i along c."]}, "run_times": {"this_property": ["r²SCAN single point with independent-particle optics (8 atoms, 280 k-points, 70-point k-mesh for the optics, 140 bands, k·p interpolation between the k-points): 1.9 min on 4 vCPUs (AMD EPYC)."]}}